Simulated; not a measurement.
{"formula": "Ba5Ga2Al3Sn", "space_group": "P-6m2", "property": "Mössbauer parameters", "of": {"nucleus": "119Sn"}, "method": {"name": "r²SCAN", "program": "dft", "known_error": "In our tests its isomer shifts missed 27 measured ones by 0.12 mm/s on average, and its splittings were typically a quarter off, and too large for tin(II)."}, "notes": ["The parameters are for atoms at rest. Velocities are for the γ ray of 23.87 keV. The splitting has the sign of eQVzz, for the excited level's tabulated quadrupole moment Q of −132 mb (Stone, IAEA, INDC(NDS)-0833, 2021).", "The isomer shift is against CaSnO₃ or SnO₂, from the density at the nucleus by a straight line that is fitted to the measured shifts of 27 sites. How well it ranks similar crystals hasn't been tested.", "Spin–orbit coupling is left out, which can move the gradients at and beside Sn. In our tests it moved some heavy elements' by next to nothing, and Bi's in Bi₂Se₃ by over half."], "structure": {"cell": {"a": 5.99, "c": 11.192}, "sites": [["Ba", "1a", 0, 0, 0], ["Ba", "2h", "1/3", "2/3", 0.3261], ["Ba", "2i", "2/3", "1/3", 0.2014], ["Ga", "2g", 0, 0, 0.3227], ["Al", "3k", 0.8257, 0.1743, 0.5], ["Sn", "1c", "1/3", "2/3", 0]], "relaxed_in": "r²SCAN", "starting_structure": "a calculated one from the Open Quantum Materials Database"}, "values": {"sites": {"Sn": {"isomer_shift_mm_per_s": 1.95, "quadrupole_splitting_mm_per_s": -0.14, "Vzz_1e21_V_per_m2": 1.72, "asymmetry": 0, "Vzz_axis": "along c (towards a neighbouring Ba)"}}}, "ground_state": {"method": "r²SCAN", "program": "dft", "energy_above_hull_meV_per_atom": 0, "magnetic_order": "none"}, "notes_on_the_results": {"notes": ["At Sn, a coarser mesh of k-points changes the quadrupole splitting by 0.02 mm/s.", "By Löwdin's projections, Sn's valence shell holds 1.39 s and 3.16 p electrons, of which the p orbital along the axis of Vzz holds 1.02 electrons, and the two across it 1.07 each on average. These counts move charge from anions to cations, so they compare only between sites with like neighbours, and to about 0.03 electron. In our tests an imbalance of under 0.2 electron followed the gradient poorly. In a few test crystals an s electron was worth about +3.6 mm/s of shift, and a p electron −0.4."]}, "run_times": {"this_property": ["r²SCAN single point with electric field gradients (11 atoms, 726 k-points): 13 s on 16 vCPUs (AMD EPYC).", "r²SCAN single point with electric field gradients (11 atoms, 405 k-points): 30 s on 4 vCPUs (AMD EPYC).", "r²SCAN single point (11 atoms, 405 k-points): 39 s on 4 vCPUs (AMD EPYC).", "Together these used 8.1 vCPU-minutes."]}}